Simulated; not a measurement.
{"formula": "YbRu2O6", "space_group": "P-31m", "property": "altermagnetism and spin splitting", "method": {"name": "r²SCAN", "program": "dft", "known_error": "Its classing of a given order agreed with a second analysis for all 137 antiferromagnets in our tests, so it is as sure as the calculated order and structure."}, "notes": ["These values belong to the calculated collinear order, which may well not be the real one, and another order would have others.", "The values leave out spin–orbit coupling.", "The remaining notes are on the crystal's structure and ground state.", "r²SCAN binds trivalent Yb too weakly, by about 0.6 eV for each Yb atom beyond its usual error, and divalent YbCl₂ by 0.4, in our tests against measurement. It also puts Yb's filled 4f levels too high, which narrows the gap of a compound of divalent Yb or closes it.", "Beside the open 4f shell of trivalent Ce, Eu or Yb, the gap in r²SCAN usually opens at the 4f levels, and was 4 to 8 times too narrow in our tests on five oxides.", "The magnetic orders were compared without spin–orbit coupling, which is strong on Ru, and can change which is lowest.", "r²SCAN can choose the wrong magnetic order, or give one to a crystal that really has none."], "caution": "The crystal's structure or ground state is in some doubt; see the notes after the results.", "values": {"is_altermagnet": false, "largest_spin_moment_within_a_sphere_μB": 1.34}, "structure": {"cell": {"a": 5.081, "c": 4.868}, "sites": [["Yb", "1a", 0, 0, 0], ["Ru", "2d", "1/3", "2/3", 0.5], ["O", "6k", 0.3546, 0, 0.2777]], "relaxed_in": "r²SCAN", "starting_structure": "a guess, made by putting other elements into another crystal's structure, and relaxing or resizing it with learned potentials"}, "ground_state": {"method": "r²SCAN", "program": "dft", "energy_above_hull_meV_per_atom": 9, "magnetic_order": "antiferromagnetic", "kind_of_order_is_decided_in_this_method": false}, "notes_on_the_results": {"notes": ["In the calculated order, Ru spins are opposed in 1/3 of the Ru–Ru pairs at 2.93 Å. In the calculated order, Yb spins are opposed in all of the Yb–Yb pairs at 4.87 Å and in 2/3 at 5.08 Å. The real crystal's pattern can be another.", "It isn't an altermagnet, since a translation takes one spin's atoms to the other's, which makes the two spins' bands the same at every k-point. None of the orders that were searched is one.", "The remaining notes are on the crystal's structure and ground state.", "The magnetic order is undecided, since the states that were compared may fill their orbitals differently.", "An earlier run with moments ended about 51 meV per atom below the ground state that is given, in a state of the electrons that the final runs didn't find again. So the crystal's energy is probably too high by about that, and the differences between its magnetic orders are in doubt.", "In its magnetic order, a distortion strains the crystal by up to 1.3% and shifts atoms by up to 0.07 Å, which is averaged out in the structure that is given."]}}